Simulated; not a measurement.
{"formula": "Nb4CuSi", "space_group": "P4/mcc", "property": "dilute substitutional solute", "of": {"solute": "Pd"}, "method": {"name": "r²SCAN supercell, relaxed in a fixed cell and corrected for its strain", "program": "dft", "known_error": "In pure non-magnetic metals, plain r²SCAN missed 22 measured heats of solution by 0.13 eV on average and up to 0.5, 32 changes of volume by 0.6 Å³ and up to 3.8, with transition metals' the worst, and 18 bindings with a vacancy by 0.07 eV and up to 0.2, and all three heats at saturation were 0.3 to 0.7 eV too high; no compound was checked."}, "notes": ["One atom of Pd took the place of one of Cu or Si or Nb in a supercell of 48 atoms that repeats every 10.1 Å, and the atoms were relaxed in the fixed cell. Each of three unlike sites was calculated."], "structure": {"cell": {"a": 6.21, "c": 5.029}, "sites": [["Nb", "8m", 0.1591, 0.3417, 0], ["Cu", "2a", 0, 0, 0.25], ["Si", "2c", 0.5, 0.5, 0.25]], "relaxed_in": "r²SCAN", "starting_structure": "a calculated one from the Materials Project"}, "values": {"replaces": "Cu", "heat_of_solution_from_its_element_eV": -0.28, "chemical_potential_of_the_replaced_atom_for_that_heat_from_its_element_eV": -0.03, "heat_of_solution_at_saturation_eV": 0.71, "change_of_volume_Å3_per_solute_atom": 3.9}, "ground_state": {"method": "r²SCAN", "program": "dft", "energy_above_hull_meV_per_atom": 52, "magnetic_order": "none"}, "notes_on_the_results": {"notes": ["Its heat of solution on Cu is −0.28 eV, counted from fcc Pd (space group Fm-3m, ferromagnetic in r²SCAN, unlike the real metal; the moments lower that metal by about 10 meV per Pd atom), so dissolving it gives off heat. By these energies the host lies above a mixture of other phases, and so can't grow in equilibrium. The conditions that those would set stand in for its growth, with a chemical potential, counted from the element at 0 K, of −0.03 eV for Cu. The heat would be −0.25 eV on Si and 0.10 eV on Nb. At saturation the heat on Cu is 0.71 eV, with chemical potentials, counted from the elements at 0 K, of −0.99 eV for Pd and −0.03 eV for Cu, in equilibrium with elemental Nb, solid NbCu₂ (structure by analogy) and solid Nb₁₅Pd from our own calculations. That heat depends on how stable solid NbCu₂ and solid Nb₁₅Pd really are, for which only a predicted structure was used. The higher the heat at saturation, the less dissolves. The host lies 52 meV per atom above its competing phases of other formulas, and is taken as level with them for the chemical potentials, which is a convention: setting them by the host and some of those phases could move a heat by many times that much.", "With the Pd on Cu, relaxing moves the nearest atoms: 2 Cu by 0.01 Å outwards; 8 Nb by 0.04 Å outwards. The Pd stays on the site, and as nearest neighbours has 2 Cu at 2.53 Å and 8 Nb at 2.70 Å. By the cell's stress and the host's bulk modulus, each atom of Pd would swell the crystal by 3.9 Å³, or 24% of a mean atom's volume. The Pd has next to no moment.", "On Si the Pd would change the volume by +3.9 Å³, and has 2 Si at 2.49 Å and 8 Nb at 2.70 Å. On Nb it would change the volume by −3.2 Å³, and has 2 Si at 2.54 Å, 2 Cu at 2.64 Å and 3 Nb at 2.80 to 2.96 Å.", "No site between the atoms was calculated. Each cell was relaxed again after the Pd had been pushed 0.3 Å off its place, so that no symmetry could hold it. That gained no more than 0.02 eV. A lower form may still have been missed. Zero-point motion and the entropy of vibrations are left out."]}, "run_times": {"this_property": ["Choice of a supercell: 2 s on 16 vCPUs (AMD EPYC).", "r²SCAN single point, 3 runs (12 atoms, 768 k-points): 13 to 15 s each on 4 vCPUs (AMD EPYC), summing to 41 s.", "r²SCAN single point, 6 runs (48 atoms): from 22 s (3×3×3 k-mesh, spin-polarised) to 1.9 min (192 k-points) on 16 vCPUs, summing to 7.1 min.", "r²SCAN relaxation in a fixed cell, 9 runs (48 atoms, 3×3×3 k-mesh): from 21 s (3 steps) to 91 s (6 steps) on 16 vCPUs, summing to 6.1 min.", "Together these used 3.6 vCPU-hours.", "Its runs, timed or not, include those on the perfect crystal, but not any shared ones behind its elements' energies and its competing phases."]}}